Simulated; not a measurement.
{"formula": "Ba2BiTaS6", "space_group": "C2/m", "property": "refractive index and optical absorption", "method": {"name": "r²SCAN+rVV10 by independent particles, moved to HSE06's gap, without excitons, local fields, phonons or spin–orbit coupling", "program": "dft", "known_error": "In our tests on 54 crystals with direct gaps over 1.2 eV, it missed the refractive index measured below the gap by 3% on average, while Abbe numbers were about a quarter too high, and absorption near the edge was often only half the measured."}, "notes": ["The onsets share the error of HSE06's gap. In our tests on 56 compounds of Tl, Pb or Bi, HSE06 without spin–orbit coupling missed the measured gap by 0.5 eV on average, and was usually too wide.", "Coordinates of k are in the reciprocal axes of the conventional cell.", "The remaining notes are on the crystal's structure and ground state.", "Without spin–orbit coupling, the gap in r²SCAN+rVV10 of a compound of Pb, Bi or Po can be far wider than the real one, as it is in PbTe and Bi₂Te₃.", "With spin–orbit coupling a gap in r²SCAN+rVV10 is usually too narrow, so it needn't be nearer the real one than the gap without."], "caution": "Some of these results are doubtful; see the notes after them.", "values": {"refractive_index_at_long_wavelengths": 3.16, "electronic_permittivity": 10.0, "refractive_index_at_589_nm": 4.29, "refractive_index_at_589_nm_by_polarisation": {"along b": 3.98, "along c": 4.17, "perpendicular to the bc plane": 4.69}, "birefringence_at_long_wavelengths": 0.089, "birefringence_at_589_nm": 0.716, "abbe_number": null, "onset_of_direct_absorption_at_1_per_μm_eV": 1.69, "onset_above_band_gap_eV": 0.17, "onset_of_direct_absorption_at_10_per_μm_eV": 1.88, "direct_absorption_at_589_nm_per_μm": 24, "efficiency_of_an_ideal_solar_cell_0.5_μm_thick_by_direct_absorption_percent": 25.4}, "structure": {"cell": {"a": 12.243, "b": 7.054, "c": 7.321, "beta": 125.02}, "sites": [["Ba", "4i", 0.2472, 0, 0.7376], ["Bi", "2a", 0, 0, 0], ["Ta", "2d", 0, 0.5, 0.5], ["S", "4i", 0.2672, 0, 0.1805], ["S", "8j", 0.0498, 0.2592, 0.3184]], "relaxed_in": "r²SCAN+rVV10", "starting_structure": "a calculated one from the Open Quantum Materials Database"}, "ground_state": {"method": "r²SCAN+rVV10", "program": "dft", "energy_above_hull_meV_per_atom": 82, "magnetic_order": "none"}, "notes_on_the_results": {"notes": ["Every transition is moved up by 0.36 eV, which makes the least direct gap 1.69 eV, as in HSE06. The band gap in HSE06 is 1.52 eV, and without phonons nothing is absorbed between the two.", "The transition across r²SCAN+rVV10's least direct gap, at the zone-boundary point k = (0, 0, 0.5), is allowed: its Kane energy 2|p|²/m is 3.78 eV, as a mean over polarisations.", "Up to 9 eV, the mean ε₂, smoothed by 0.1 eV, has peaks of 14 at 2.7 eV, 11 at 4.1 eV and 7.7 at 6.4 eV.", "Light of 589 nm lies above the direct gap, so the index there is the real part of a complex one, which we haven't tested and which can change fast with the wavelength. The mean index doesn't rise from 656 nm to 486, where it is 4.20 and 3.79, so it has no Abbe number.", "Sunlight (AM1.5G) offers 28.4 mA/cm² above the band gap of 1.52 eV, of which a film 500 nm thick on a mirror, with no reflection at its front, absorbs 22.7 by direct transitions. With only the radiative loss of a perfect absorber with that gap, a film's efficiency would be 25.4%.", "Spin–orbit coupling, which is left out, narrows the least direct gap by 0.29 eV, and may move the onsets by as much. A solar cell's efficiency could be far from this one."]}, "run_times": {"this_property": ["HSE06 single point with band energies (10 atoms, 4×4×4 k-mesh, bands at 4 k-points): 22 s on 16 vCPUs (AMD EPYC).", "r²SCAN+rVV10 single point with independent-particle optics (10 atoms, 4×4×4 k-mesh, 105 bands, k·p interpolation between the k-points): 56 s on 4 vCPUs (AMD EPYC).", "r²SCAN+rVV10 single point with independent-particle optics (10 atoms, 4×4×4 k-mesh, 1 k-point for the optics, 31 empty bands): 34 s on 4 vCPUs (AMD EPYC).", "Together these used 12 vCPU-minutes."]}}